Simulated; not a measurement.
{"formula": "Na4LiNp3N8", "space_group": "R-3m", "property": "electric field gradients and quadrupole couplings", "method": {"name": "r²SCAN", "program": "dft", "known_error": "In our tests on 74 crystals, none a known magnet or with a U, 83 quadrupole couplings lay typically 10% from the measured ones, but small ones can be far off, and in four salts with nearly degenerate d orbitals Fe's Mössbauer splittings were mostly 1.6 to 3 times too large."}, "notes": ["The gradients are for atoms at rest. Vzz is the tensor's principal value of largest size. A coupling is the size of eQVzz/h, for the isotope's tabulated quadrupole moment Q (Stone, IAEA, INDC(NDS)-0833, 2021). A site's number counts its element's sites in the structure's order.", "Spin–orbit coupling is left out, which can move the gradients at and beside Np. In our tests it moved some heavy elements' by next to nothing, and Bi's in Bi₂Se₃ by over half.", "The remaining notes are on the crystal's structure and ground state.", "A partly filled 5f shell has several states in r²SCAN, and a calculation can end in one that is up to 0.1 eV per atom above the lowest, with another gap and another ranking of the magnetic orders.", "The ground state's moments on neptunium are the spins alone, without the orbital moments that spin–orbit coupling brings. The real moments on neptunium, and their order, may be quite different, or they may vanish.", "r²SCAN puts the filled 5f levels of neptunium too high and the empty ones too low, so the real gap may be much wider than r²SCAN's.", "With spin–orbit coupling a gap in r²SCAN is usually too narrow, so it needn't be nearer the real one than the gap without.", "r²SCAN can choose the wrong magnetic order, or give one to a crystal that really has none."], "caution": "Some of these results are doubtful; see the notes after them.", "values": {"sites": {"Na1": {"Vzz_1e21_V_per_m2": -1.29, "asymmetry": 0.05, "Vzz_axis": "at 40° to its shortest bond (to N)", "isotope": "23Na", "quadrupole_coupling_size_MHz": 3.24, "highest_NQR_line_MHz": 1.62}, "Na2": {"Vzz_1e21_V_per_m2": -0.96, "asymmetry": 0.12, "isotope": "23Na", "quadrupole_coupling_size_MHz": 2.4, "highest_NQR_line_MHz": 1.2}, "Li": {"Vzz_1e21_V_per_m2": 0.142, "asymmetry": 0.58, "isotope": "7Li", "quadrupole_coupling_size_MHz": 0.137, "highest_NQR_line_MHz": 0.072}, "Np": {"Vzz_1e21_V_per_m2": null}, "N1": {"Vzz_1e21_V_per_m2": 0.78, "asymmetry": 0.9, "isotope": "14N", "quadrupole_coupling_size_MHz": 0.386, "highest_NQR_line_MHz": 0.377}, "N2": {"Vzz_1e21_V_per_m2": -1.35, "asymmetry": 0.94, "isotope": "14N", "quadrupole_coupling_size_MHz": 0.666, "highest_NQR_line_MHz": 0.655}}}, "structure": {"cell": {"a": 6.803, "c": 16.595}, "sites": [["Na", "3a", 0, 0, 0], ["Na", "9e", 0.5, 0, 0], ["Li", "3b", 0, 0, 0.5], ["Np", "9d", 0.5, 0, 0.5], ["N", "6c", 0, 0, 0.2323], ["N", "18h", 0.1475, 0.8525, 0.1057]], "relaxed_in": "r²SCAN", "starting_structure": "a calculated one from the Alexandria database"}, "ground_state": {"method": "r²SCAN", "program": "dft", "energy_above_hull_meV_per_atom": 78, "magnetic_order": "antiferromagnetic"}, "notes_on_the_results": {"notes": ["In 10²¹ V/m², Vzz comes out as −75.3 (asymmetry 1.00) at Np. That isn't given as a value, since the f shell may be partly filled, and this calculation can't be relied on for which of its orbitals are filled.", "The gradients are those of the magnetic state, whose order, uneven filling of the orbitals or slight distortion can give a site a gradient or an asymmetry that the structure's symmetry forbids. Where it makes a site's atoms differ, the largest is given. Vzz runs from −0.96 to −0.79 at Na2 and from −1.35 to +0.79 at N2. An NQR line leaves out the hyperfine field of that order, which would split it.", "Where the asymmetry is near 1, Vzz's sign and axis say little.", "The remaining notes are on the crystal's structure and ground state.", "In its magnetic order, a distortion strains the crystal by up to 2.6% and shifts atoms by up to 0.10 Å, which is averaged out in the structure that is given."]}, "run_times": {"this_property": ["r²SCAN single point with electric field gradients (32 atoms, 108 k-points, spin-polarised): 60 s on 16 vCPUs (Intel Xeon)."]}}